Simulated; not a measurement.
{"formula": "IrSi64", "space_group": "P-43m", "property": "band gap", "method": {"name": "HSE06, without phonons or spin–orbit coupling", "program": "dft", "known_error": "In our tests HSE06 and r²SCAN disagreed on which magnets are half-metals, as on Co₂MnSi and Co₂FeSi, and we have no test of one spin's gap against measurement."}, "notes": ["HSE06 exaggerates a metal's splitting of the spins, and can make a half-metal of one that really has no such gap, or no moments.", "An atomic sphere holds only a third to three quarters of a 4d or 5d ion's spin."], "caution": "The crystal's structure or ground state is in some doubt; see the notes after the results.", "structure": {"cell": {"a": 10.896}, "sites": [["Ir", "1a", 0, 0, 0], ["Si", "4e", 0.1304, 0.1304, 0.1304], ["Si", "4e", 0.2533, 0.2533, 0.2533], ["Si", "4e", 0.6249, 0.6249, 0.6249], ["Si", "4e", 0.7497, 0.7497, 0.7497], ["Si", "6f", 0.249, 0, 0], ["Si", "6g", 0.2502, 0.5, 0.5], ["Si", "12h", 0.2494, 0.5, 0], ["Si", "12i", 0.1251, 0.1251, 0.6261], ["Si", "12i", 0.3758, 0.3758, 0.1245]], "relaxed_in": "r²SCAN", "starting_structure": "a calculated one from the Open Quantum Materials Database"}, "values": {"band_gap_eV": 0.0, "gap_of_one_spin_eV": 0.58, "sizes_of_the_largest_moments_within_atomic_spheres_μB": {"Ir": 0.33}}, "ground_state": {"method": "r²SCAN", "program": "dft", "energy_above_hull_meV_per_atom": 59, "band_gap_eV": 0.0, "band_gap_with_spin_orbit_eV": 0.0, "magnetic_order": "ferromagnetic", "kind_of_order_is_decided_in_this_method": false}, "notes_on_the_results": {"notes": ["The valence and conduction bands overlap, by at least 0.04 eV.", "It is a half-metal in HSE06: the majority spin has a gap of 0.58 eV, with the Fermi level about 0.2 eV above the gap's lower edge.", "In r²SCAN it isn't a half-metal.", "The remaining notes are on the crystal's structure and ground state.", "The magnetic order is undecided, since the lowest states are too close to rank with confidence. DFT often gives a metal weak moments that the real one lacks, so this one's may not be real."]}, "run_times": {"this_property": ["HSE06 single point with band energies (65 atoms, 4 k-points, bands at 3 k-points, spin-polarised): 97 s on 32 vCPUs (AMD EPYC)."]}}